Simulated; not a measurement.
{"formula": "Mn6Rh5Au", "space_group": "Immm", "property": "magnetic ground state among collinear orders", "method": {"name": "r²SCAN", "program": "dft", "known_error": "On metals of V to Ni other than oxides and halides in our tests, it told rightly whether a magnet has a net moment or is an antiferromagnet in 82 of 96, made strong magnets' net moments 14% too large on average, and gave moments to 13 of 22 that have no magnetic order. Its competing phases and elements may have used any of our builds. Put on one zero, their energies agreed within 0.13 meV per atom in nine of ten, but about one magnetic run in fifty ended in another state."}, "notes": ["The moments are spins alone, and a site's is that within a sphere whose radius is about 0.4 of its atom's shortest bond.", "A label such as Mn1 counts that element's sites, in the structure's order.", "The values with spin–orbit coupling rest on a further run, with no atom moved and the spins started along c. All the others leave it out.", "Plain r²SCAN's moments in the antiferromagnetic metals that we tested were about right where the measured ones are large, but 1 to 2 μB too high where those are about 2 μB or less. Plain r²SCAN also gives moments, small or large, to many metals that have no magnetic order.", "r²SCAN's large moments on Mn made several metals' volumes over 5% too large in our tests."], "caution": "Some of these results are doubtful; see the notes after them.", "values": {"magnetic_order": "antiferromagnetic", "kind_of_order_is_decided_in_this_method": true, "net_moment_μB_per_formula_unit": 0.0, "site_moments_μB": {"Mn1": [3.96, -3.96], "Mn2": [3.95, -3.95], "Rh1": [0.61, -0.61], "Rh2": [0.54, -0.54], "Rh3": [0.28, -0.28]}, "with_spin_orbit": {"sizes_of_spin_moments_μB": {"Mn": 3.95, "Rh": {"from": 0.28, "to": 0.62}}}, "without_it_on_the_same_k_points": {"sizes_of_spin_moments_μB": {"Mn": 3.96, "Rh": {"from": 0.28, "to": 0.62}}}, "list_of_orders": [{"order": "the ground state's order (spins opposed in none of the Mn1–Mn1 pairs at 2.94 Å, half of the Mn2–Mn2 pairs at 2.99 Å, none at 3.01 Å and 1/6 of the Mn1–Mn2 pairs at 4.28 Å)", "energy_meV_per_magnetic_atom": -3.4}, {"order": "parallel spins", "energy_meV_per_magnetic_atom": 0}, {"order": "spins opposed in all of the Mn1–Mn1 pairs at 2.94 Å, none of the Mn2–Mn2 pairs at 2.99 Å, none at 3.01 Å and half of the Mn1–Mn2 pairs at 4.28 Å", "energy_meV_per_magnetic_atom": 11.8}]}, "structure": {"cell": {"a": 4.356, "b": 6.072, "c": 13.069}, "sites": [["Mn", "4g", 0, 0.2418, 0], ["Mn", "8l", 0, 0.2543, 0.3299], ["Rh", "2b", 0, 0.5, 0.5], ["Rh", "4i", 0, 0, 0.1664], ["Rh", "4j", 0.5, 0, 0.3346], ["Au", "2c", 0.5, 0.5, 0]], "relaxed_in": "r²SCAN", "starting_structure": "a calculated one from the Alexandria database"}, "ground_state": {"method": "r²SCAN", "program": "dft", "energy_above_hull_meV_per_atom": 8}, "notes_on_the_results": {"notes": ["By their coarse meshes of k-points, the list's energies can be several meV off.", "Spins are parallel out to 2.98 Å, and opposed in half of the Mn2–Mn2 pairs at 3.02 Å and in all at 3.09 Å.", "This is the lowest state found from 29 collinear starts. The list's distances and energies, per Mn, are from rougher runs with fewer k-points, on the structure relaxed from parallel spins. With the two compared states relaxed and with the full k-points, this state lies 4.9 meV per Mn below parallel spins. The list leaves out further states, from +13.9 up.", "By our own fit to the orders' energies, the couplings compete. So a non-collinear order, which this search leaves out, may be lower.", "In its magnetic order, a distortion shifts atoms by up to 0.02 Å, which is averaged out in the structure that is given."]}}